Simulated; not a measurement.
{"formula": "Y3Ga5HfO14", "space_group": "P321", "property": "refractive index and optical absorption", "method": {"name": "r²SCAN by independent particles, moved to HSE06's gap, without excitons, local fields, phonons or spin–orbit coupling", "program": "dft", "known_error": "In our tests on 54 crystals with direct gaps over 1.2 eV, it missed the refractive index measured below the gap by 3% on average, while Abbe numbers were about a quarter too high, and absorption near the edge was often only half the measured."}, "notes": ["The remaining notes are on the crystal's structure and ground state.", "The gap in r²SCAN is typically 20 to 30% too narrow, by our tests."], "values": {"refractive_index_at_long_wavelengths": 1.88, "electronic_permittivity": 3.55, "refractive_index_at_589_nm": 1.91, "refractive_index_at_589_nm_by_polarisation": {"across c": 1.89, "along c": 1.94}, "birefringence_at_long_wavelengths": 0.048, "birefringence_at_589_nm": 0.051, "abbe_number": 47, "onset_of_direct_absorption_at_1_per_μm_eV": 5.57, "onset_above_band_gap_eV": 0.07, "onset_of_direct_absorption_at_10_per_μm_eV": 6.34, "direct_absorption_at_589_nm_per_μm": 0, "efficiency_of_an_ideal_solar_cell_0.5_μm_thick_by_direct_absorption_percent": 0.0}, "structure": {"cell": {"a": 8.01, "c": 5.091}, "sites": [["Y", "3e", 0.4253, 0, 0], ["Ga", "2d", "1/3", "2/3", 0.4642], ["Ga", "3f", 0.7537, 0, 0.5], ["Hf", "1a", 0, 0, 0], ["O", "2d", "1/3", "2/3", 0.8186], ["O", "6g", 0.0721, 0.232, 0.7521], ["O", "6g", 0.1338, 0.6718, 0.2874]], "relaxed_in": "r²SCAN", "starting_structure": "a guess, made by putting other elements into another crystal's structure, and relaxing or resizing it with learned potentials"}, "ground_state": {"method": "r²SCAN", "program": "dft", "energy_above_hull_meV_per_atom": 75, "magnetic_order": "none"}, "notes_on_the_results": {"notes": ["Every transition is moved up by 1.06 eV, which makes the least direct gap 5.51 eV, as in HSE06. That is also its band gap.", "The transition across r²SCAN's least direct gap, at Γ, is allowed: its Kane energy 2|p|²/m is 2.14 eV, as a mean over polarisations (0.00 across c and 6.4 along c). Another strong transition lies only 0.11 eV higher, and isn't counted.", "Some polarisation reaches 1 per μm at 5.52 eV, and at 5.63 eV all of them do, a spread of 0.11 eV. By axis, it is first reached at 5.63 eV across c and 5.52 eV along c.", "Up to 13 eV, the mean ε₂, smoothed by 0.1 eV, has a peak of 5.0 at 8.8 eV.", "The onsets share the error of HSE06's gap. In our tests on crystals other than halides to which it gave 4 to 6 eV, HSE06 missed 14 measured band gaps by 0.4 eV on average, nearly always too narrow, and 28 edges of absorption by as much, either way."]}, "run_times": {"this_property": ["HSE06 single point with band energies (23 atoms, 36 k-points, bands at 3 k-points): 52 s on 16 vCPUs (AMD EPYC).", "r²SCAN single point with independent-particle optics (23 atoms, 72 k-points, 188 bands, k·p interpolation between the k-points): 90 s on 4 vCPUs (AMD EPYC).", "r²SCAN single point with independent-particle optics (23 atoms, 72 k-points, 1 k-point for the optics, 58 empty bands): 35 s on 4 vCPUs (AMD EPYC).", "Together these used 22 vCPU-minutes."]}}